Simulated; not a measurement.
{"material": "amorphous Si oxynitride with 35% N", "nominal_atomic_percent": {"N": 22.05, "O": 40.94, "Si": 37.01}, "how_its_cells_were_made": "The learned potential PET-MAD-S 1.6 cooled 6 melts of about 100 atoms (starting temperature 3900 to 4400 K) at 87 to 96 K/ps, with its pressure corrected to DFT's, to 45% of their starting temperature, and then to 300 K in a few ps. VASP, in r²SCAN+rVV10 without spin, then relaxed each glass's atoms and volume at 0 K. Springs kept the hot anions from pairing. So fast a quench leaves more disorder than a real glass has, and the composition may really crystallise or unmix.", "cell": "Number 3 of 6. One cell's values scatter about the glass's.", "atoms_in_the_cell": {"N": 22, "O": 41, "Si": 37}, "structure": {"method": "A learned potential's quench, last relaxed in r²SCAN+rVV10 by our DFT code.", "cubic_cell_side_angstrom": 11.179, "positions_angstrom": {"N": [[6.53, 1.77, 10.27], [3.55, 8.26, 4.59], [7.8, 3.75, 8.64], [0.76, 9.53, 0.65], [3.6, 9.44, 1.88], [8.12, 7.82, 2.94], [7.62, 2.95, 6.03], [5.62, 9.7, 6.39], [0.65, 1.32, 4.84], [4.91, 0.84, 7.95], [10.87, 4.09, 5.0], [4.42, 5.24, 4.94], [3.66, 6.54, 6.84], [5.79, 10.96, 1.19], [6.39, 5.28, 7.23], [1.68, 6.11, 4.44], [8.41, 1.03, 8.37], [5.9, 9.4, 3.6], [1.93, 7.68, 2.26], [9.66, 2.39, 10.38], [9.15, 2.03, 3.98], [1.54, 10.3, 3.29]], "O": [[7.6, 6.25, 0.88], [1.34, 9.73, 9.2], [9.09, 5.27, 6.69], [3.39, 0.04, 6.24], [8.06, 3.86, 0.43], [10.38, 3.29, 1.79], [6.66, 3.23, 3.3], [10.04, 10.15, 9.62], [5.64, 4.25, 1.02], [8.29, 10.63, 3.11], [1.0, 3.18, 0.06], [9.96, 1.94, 6.54], [1.46, 4.75, 2.11], [7.71, 0.29, 5.97], [1.89, 7.24, 8.59], [4.17, 3.62, 3.01], [0.57, 0.7, 10.55], [1.51, 1.98, 2.33], [10.67, 0.23, 2.44], [1.3, 5.22, 6.89], [2.77, 4.69, 8.91], [3.48, 2.18, 9.86], [8.43, 4.73, 4.21], [7.74, 10.58, 10.44], [2.97, 8.29, 10.65], [5.16, 3.39, 8.6], [8.5, 1.45, 1.44], [6.02, 5.88, 2.89], [10.46, 8.86, 3.08], [2.87, 2.57, 7.32], [0.93, 2.69, 8.84], [5.91, 8.13, 1.35], [10.72, 6.37, 2.45], [6.24, 5.42, 10.05], [4.54, 2.4, 5.4], [2.29, 3.57, 4.9], [9.93, 6.82, 4.78], [8.0, 9.08, 5.29], [3.71, 9.36, 8.29], [8.0, 9.64, 7.91], [5.89, 7.29, 5.48]], "Si": [[6.86, 7.04, 2.08], [9.1, 0.79, 2.83], [7.62, 9.28, 3.72], [5.23, 6.01, 6.25], [3.2, 6.6, 5.09], [1.22, 4.69, 5.35], [7.32, 9.97, 6.47], [9.76, 7.41, 3.27], [8.41, 1.53, 6.72], [7.89, 3.18, 4.33], [7.84, 4.32, 7.02], [8.14, 2.31, 9.46], [6.26, 4.52, 8.74], [9.2, 2.82, 0.79], [0.23, 9.86, 2.27], [9.63, 5.27, 5.16], [2.7, 8.97, 3.26], [6.72, 0.36, 0.05], [5.2, 8.7, 5.01], [5.04, 1.92, 9.3], [1.16, 6.23, 2.77], [0.19, 2.22, 10.19], [5.3, 9.56, 1.92], [10.58, 2.32, 5.08], [3.91, 1.55, 6.65], [4.41, 10.46, 7.33], [2.36, 8.7, 0.89], [0.85, 3.32, 1.65], [2.44, 5.9, 7.84], [5.6, 4.3, 2.64], [8.6, 10.63, 9.05], [1.08, 0.8, 3.4], [3.86, 3.67, 4.61], [2.5, 8.64, 9.12], [0.33, 10.31, 10.31], [6.89, 4.95, 0.28], [2.52, 3.07, 8.82]]}}, "density": {"method": "The volume that VASP's r²SCAN+rVV10 gave after the learned potential's quench.", "known_error": "It was 4% from the measured density (root mean square) in 45 oxide glasses and dense films.", "g_per_cm3": 2.38}, "thermal_conductivity": {"method": "Calculated by the harmonic theory of Allen and Feldman, in r²SCAN+rVV10 without spin, by our plane-wave PAW DFT code. That relaxed the cell's atoms again at its volume, to 0.003 eV/Å, and found its force constants by perturbation theory, at 500 eV and Γ. They were interpolated to 4×4×4 wavevectors, with the long-ranged forces of the Born charges. A mode's diffusivity sums its couplings to the others by the heat flux, and we gave that sum's delta function a Gaussian's standard deviation of 1.7 meV, which is four spacings of the lower half of the modes. The modes have Bose–Einstein statistics, and the structure is frozen at every temperature. Anharmonicity, the long free paths of sound waves, any electrons' heat and a film's interfaces are left out.", "known_error": "It usually reads low, and it failed its check on films. For about 55 bulk oxide glasses at room temperature, it gave a median 0.8 of the measured value, and 0.65 to 1.1 for eight in ten. About a quarter of those were measured as diffusivities, which we multiplied by our own heat capacities. For 19 oxide and nitride films the median was 0.8 too, but that range was 0.5 to 1.6, and it predicted the changes between one laboratory's films no better than assuming none. In–Zn and In–Ga–Zn oxides read 0.45 to 0.75, and no oxide of Hf or Zr could be checked. Other temperatures are nearly unchecked, and the cold values can be much lower still, as Si₃N₄'s was at 100 K.", "at_300_k_w_per_m_k": 0.917, "along_x_y_and_z_at_300_k_w_per_m_k": [0.852, 0.998, 0.902], "by_temperature_w_per_m_k": {"100 K": 0.4, "150 K": 0.592, "200 K": 0.733, "250 K": 0.838, "300 K": 0.917, "400 K": 1.03, "500 K": 1.1, "600 K": 1.14}}, "dielectric_response": {"method": "Perturbation theory in r²SCAN+rVV10 by our DFT code, on a shifted 2×2×2 mesh, with the ions' part from the harmonic modes at Γ. One soft mode can dominate that part in a cell.", "known_error": "These weren't themselves checked against measurements. In 356 oxide cells both constants were a median 2% above those of a method in VASP, whose static constant erred by about 25% against measured oxides. That one was 1.6 to 1.8 times too high for five of nine films with much La or Zr, and only 0.4 to 0.6 of the four highest measured constants, those of Nb₂O₅, SrTa₂O₆, LaLuO₃ and a bismuth borate.", "electronic_dielectric_constant": 2.61, "static_dielectric_constant": 4.9, "mean_born_charges_e": {"N": -2.09, "O": -1.72, "Si": 3.14}}, "run_times": ["r²SCAN+rVV10 relaxation, perturbation theory with a field and Allen–Feldman sums in our DFT code (100 atoms): 375 s on 16 vCPUs (AMD EPYC)."]}